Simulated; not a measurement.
{"formula": "SrCrF6", "space_group": "R-3", "property": "Bader charges", "method": {"name": "r²SCAN+U (U = 1 eV on Cr), with Bader's analysis of the density", "program": "our DFT code", "known_error": "In our tests on over 100 crystals, our DFT code's and VASP's mean charges of an element differed by 0.01 e in the median, and by about 0.3 e at most, in perchlorates, where our DFT code's match a calculation with all the electrons."}, "notes": ["A Bader charge is not an oxidation state: in a salt it's usually smaller, and in an alloy it also counts how the atoms share the space.", "Our own script averages the atoms' charges, and gives any maximum of the density on a bond between two like atoms of a non-metal or metalloid to those atoms.", "The remaining notes are on the crystal's structure and ground state.", "In our tests on five chlorides and bromides, the gap in r²SCAN with a U was up to 1.5 eV too narrow. We have tested no fluoride, whose gap may be several eV too narrow.", "r²SCAN+U can choose the wrong magnetic order, or give one to a crystal that really has none."], "caution": "The crystal's structure or ground state is in some doubt; see the notes after the results.", "structure": {"cell": {"a": 5.292, "c": 14.748}, "sites": [["Sr", "3a", 0, 0, 0], ["Cr", "3b", 0, 0, 0.5], ["F", "18f", 0.0227, 0.291, 0.4278]], "relaxed_in": "r²SCAN+U (U = 1 eV on Cr)", "starting_structure": "a calculated one from the Open Quantum Materials Database"}, "values": {"mean_charges_e": {"Sr": 1.77, "Cr": 2.35, "F": -0.69}, "mean_basin_volumes_Å3": {"Sr": 17.8, "Cr": 6.3, "F": 15.8}}, "ground_state": {"method": "r²SCAN+U", "program": "our DFT code", "energy_above_hull_meV_per_atom": 31, "magnetic_order": "ferromagnetic", "kind_of_order_is_decided_in_this_method": false}, "notes_on_the_results": {"notes": ["The remaining notes are on the crystal's structure and ground state.", "The crystal's relaxation began in space group P-1 with 8 atoms in the primitive cell, and ended within 0.03 Å of the higher symmetry of space group R-3.", "The crystal lies 31 meV per atom above another structure of this formula, one from the Materials Project in space group C2/m.", "The magnetic order is undecided, since the lowest states are too close to rank with confidence.", "The gap depends on the order: in r²SCAN+U and on the same k-points, another state, with opposed spins and no net moment, has a gap that is 0.09 eV wider."]}, "run_times": {"this_property": ["Our DFT code, r²SCAN+U single point with Bader charges (8 atoms, 392 k-points, spin-polarised): 21 s on 16 vCPUs (AMD EPYC)."]}}